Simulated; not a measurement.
{"formula": "BiMnO3", "space_group": "C2/c", "property": "the optical frequencies, with the atoms that move in each", "method": {"name": "lattice dynamics at Γ, starting from the crystal as relaxed in HSE06+D3", "program": "our DFT code", "as_run": ["Our DFT code calculated the vibrations at Γ by perturbation theory in HSE06+D3, for the relaxed crystal, in its magnetic order. The force constants come from a coarser k-mesh than usual, on which soft polar vibrations come out too soft."], "in_general": "The harmonic frequencies at the zone centre of the primitive cell are calculated in the ground state's own method and magnetic order, for a metal or an insulator. They leave out the longitudinal shift, anharmonicity and the rest of the zone, so they can't show that a crystal is stable. Against 15 or more crystals' measurements, r²SCAN's and HSE06's highest frequency was typically 2 or 3% off, more if soft. Our DFT code gives the force constants, or VASP the forces on displaced atoms, from which our own scripts take them. The scripts impose the crystal's symmetry and the acoustic sum rule, and find the modes."}, "notes": ["Our DFT code calculated the vibrations at Γ by perturbation theory in HSE06+D3, for the relaxed crystal, in its magnetic order. The force constants come from a coarser k-mesh than usual, on which soft polar vibrations come out too soft."], "caution": "Some of these results are doubtful; see the notes after them.", "structure": {"cell": {"a": 9.476, "b": 5.565, "c": 9.8, "beta": 110.99}, "sites": [["Bi", "8f", 0.1361, 0.2222, 0.624], ["Mn", "4c", 0.25, 0.25, 0], ["Mn", "4e", 0, 0.2071, 0.25], ["O", "8f", 0.0998, 0.1697, 0.0801], ["O", "8f", 0.1451, 0.4245, 0.3694], ["O", "8f", 0.1467, 0.0499, 0.8349]], "relaxed_in": "HSE06+D3", "starting_structure": "a calculated one from the Materials Project"}, "values": {"lowest_optical_vibration_at_Γ_in_cm⁻¹": null, "highest_vibration_at_Γ_without_the_longitudinal_shift_in_cm⁻¹": null}, "notes_on_the_results": {"notes": ["This tool's values are printed only as calculated, and are too unsure to count as results. It has a soft vibration that may be polar, which may need a finer k-mesh than is used for a cell of this size.", "Optical vibrations at Γ in cm⁻¹, each with the element that has the largest share of its kinetic energy: 52 (79% Bi), 75 (92% Bi), 77 (78% Bi), 81 (87% Bi), 88 (91% Bi), 89 (80% Bi), 94 (57% O), 101 (81% Bi), 103 (96% Bi), 110 (57% O), 111 (97% Bi), 138 (75% O), 143 (39% Mn), 195 (69% Mn), 198 (58% O), 207 (61% O), 222 (49% Mn), 223 (58% Mn), 226 (52% O), 234 (56% Mn), 241 (47% Mn), 250 (57% Mn), 258 (82% O), 283 (52% Mn), 295 (66% O), 296 (84% O), 297 (54% O), 323 (67% O), 331 (52% O), 338 (73% O), 344 (85% O), 365 (95% O), 366 (64% O), 367 (92% O), 369 (91% O), 370 (71% O), 387 (82% O), 390 (55% O), 394 (89% O), 422 (84% O), 425 (94% O), 453 (99% O), 470 (100% O), 474 (93% O), 482 (89% O), 491 (99% O), 493 (80% O), 505 (78% O), 513 (75% O), 538 (96% O), 556 (90% O), 556 (86% O), 584 (87% O), 589 (90% O), 674 (90% O), 675 (91% O), 678 (100% O). In a polar crystal these are the transverse frequencies.", "Each element's frequency in cm⁻¹, if one of its atoms moved in every primitive cell, all in step, with the other atoms held, as a root mean square over sites and directions: Bi 121, Mn 314 and O 422. The root mean square of all the frequencies at Γ, with the three acoustic ones as zero, is 360 cm⁻¹."]}, "run_times": {"this_calculation": ["Our DFT code, HSE06+D3 DFPT Γ-point phonons with their ground state (20 atoms, 18 k-points, spin-polarised): 30 min on 32 vCPUs (AMD EPYC)."]}}